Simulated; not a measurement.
{"formula": "Ca2NbO3N", "space_group": "Cmc2_1", "property": "electronic permittivity and Born charges", "method": {"name": "HSE06 perturbation theory, with the ions held, on the structure from r²SCAN", "program": "dft", "known_error": "In our tests of HSE06 on 19 crystals without moments, the electronic permittivity was typically 2% from the measured one, and at worst 35% too low."}, "notes": ["The indices and the reflectance, at normal incidence, hold well below the gap and above the vibrations, and the polarisability is by Clausius and Mossotti's relation. A single permittivity is a mean over directions, and the single index and the reflectance follow from the mean electronic permittivity. The principal indices are listed lowest first, and the birefringence is their spread.", "Tensors have x along a and y in the plane of a and b, and a Born tensor is that of the atom at its site's listed position, with a row for each direction of the field. An element's sites are numbered in the structure's order.", "The structure's stability wasn't tested in HSE06.", "The remaining notes are on the crystal's structure and ground state.", "In a wide-gap oxide of Ti, V, Nb, Ta, Mo or W, the gap in r²SCAN is typically 0 to 15% below the measured edge of absorption, by our tests."], "caution": "Some of these results are doubtful; see the notes after them.", "structure": {"cell": {"a": 11.104, "b": 6.1, "c": 5.836}, "sites": [["Ca", "8b", 0.148, 0.155, 0], ["Nb", "4a", 0, 0.3088, 0.4592], ["O", "4a", 0, 0.08, 0.7026], ["O", "8b", 0.1695, 0.2167, 0.398], ["N", "4a", 0, 0.4299, 0.1207]], "relaxed_in": "r²SCAN", "starting_structure": "a guess, made by putting other elements into another crystal's structure, and relaxing or resizing it with learned potentials"}, "values": {"electronic_permittivity": 4.19, "refractive_index": 2.05, "principal_refractive_indices": [1.924, 2.093, 2.118], "birefringence": 0.195, "reflectance_below_the_gap": 0.118, "electronic_polarisability_Å3_per_formula_unit": 12.2, "electronic_permittivity_tensor": [[3.7, 0, 0], [0, 4.38, 0], [0, 0, 4.49]], "born_charges_e": [{"site": "Ca", "mean": 2.42, "tensor": [[2.5, 0.26, -0.18], [-0.14, 2.47, 0.21], [0.16, 0.13, 2.3]]}, {"site": "Nb", "mean": 5.57, "tensor": [[4.46, 0, 0], [0, 5.92, -1.02], [0, 0.17, 6.34]]}, {"site": "O1", "mean": -2.51, "tensor": [[-1.56, 0, 0], [0, -3.25, 1.25], [0, 1.04, -2.71]]}, {"site": "O2", "mean": -2.42, "tensor": [[-3.33, 0.36, 0.17], [0.72, -1.99, 0], [0.26, -0.01, -1.94]]}, {"site": "N", "mean": -3.08, "tensor": [[-1.24, 0, 0], [0, -3.64, 1.66], [0, 2.28, -4.36]]}]}, "ground_state": {"method": "r²SCAN", "program": "dft", "energy_above_hull_meV_per_atom": 2, "magnetic_order": "none"}, "notes_on_the_results": {"notes": ["Those differ slightly, which adds to the error of any difference between the runs, and can by itself fail a check.", "The field's k-mesh was a little too coarse. So HSE06's response is corrected by two thirds of the change that r²SCAN shows from that mesh to a converged one, since HSE06's electronic permittivity changed by about that share in our tests. Uncorrected, the mean electronic permittivity is 4.16."]}, "run_times": {"this_property": ["HSE06 single point (14 atoms, 16 k-points): 16 s on 16 vCPUs (Intel Xeon).", "HSE06 DFPT permittivity and Born charges with their ground state (14 atoms, 16 k-points): 7.9 min on 16 vCPUs (Intel Xeon).", "r²SCAN DFPT permittivity and Born charges with their ground state (14 atoms, 16 k-points): 3.0 min on 4 vCPUs (Intel Xeon).", "r²SCAN DFPT permittivity and Born charges with their ground state (14 atoms, 48 k-points, further k-points of its own for the field's response): 10 s on 16 vCPUs (AMD EPYC).", "Together these used 2.4 vCPU-hours."]}}